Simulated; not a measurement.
{"formula": "Cs3RbRu2O8", "space_group": "P-3m1", "property": "band gap", "method": {"name": "HSE06, without phonons or spin–orbit coupling", "program": "dft", "known_error": "In our one test on a magnet of a 4d or 5d metal HSE06's gap was about 2 eV wider than the measured one, and in 44 magnetic insulators of 3d metals it missed by 0.7 eV on average."}, "notes": ["Whether the gap is direct is judged in the zone of the magnetic cell, which is twice as large as the crystal's primitive cell and folds its bands.", "Excitations within a partly filled d shell can absorb light far below this gap.", "An atomic sphere holds only a third to three quarters of a 4d or 5d ion's spin.", "The remaining notes are on the crystal's structure and ground state.", "r²SCAN can choose the wrong magnetic order, or give one to a crystal that really has none."], "caution": "The crystal's structure or ground state is in some doubt; see the notes after the results.", "structure": {"cell": {"a": 6.5, "c": 8.474}, "sites": [["Cs", "1a", 0, 0, 0], ["Cs", "2d", "1/3", "2/3", 0.3394], ["Rb", "1b", 0, 0, 0.5], ["Ru", "2d", "1/3", "2/3", 0.793], ["O", "2d", "1/3", "2/3", 0.9991], ["O", "6i", 0.1874, 0.8126, 0.712]], "relaxed_in": "r²SCAN", "starting_structure": "a calculated one from the Alexandria database"}, "values": {"band_gap_eV": 2.67, "gap_type": "direct", "least_direct_gap_eV": 2.67, "sizes_of_the_largest_moments_within_atomic_spheres_μB": {"Ru": 0.81, "O": 0.18}}, "ground_state": {"method": "r²SCAN", "program": "dft", "energy_above_hull_meV_per_atom": 3, "band_gap_eV": 1.36, "magnetic_order": "antiferromagnetic"}, "notes_on_the_results": {"notes": ["The remaining notes are on the crystal's structure and ground state.", "The ground state leaves out spin–orbit coupling, which is strong on Ru, and can change or remove the moments, and with them the order and any gap."]}, "run_times": {"this_property": ["HSE06 single point with band energies (28 atoms, 16 k-points, bands at 6 k-points, spin-polarised): 94 s on 32 vCPUs (Intel Xeon)."]}}